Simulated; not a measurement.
{"formula": "Ba4BiTe2Cl", "space_group": "I4/mmm", "property": "band gap", "method": {"name": "HSE06, without phonons or spin–orbit coupling, but for the values that name the coupling", "program": "dft", "known_error": "In our tests on 56 compounds of Tl, Pb or Bi, HSE06 without spin–orbit coupling missed the measured gap by 0.5 eV on average, and was usually too wide."}, "notes": ["The change that spin–orbit coupling makes to the gap is from HSE06 made self-consistent with it.", "The gap with the coupling is the one to compare with measurement.", "In our tests on 16 gaps under 4 eV, HSE06 with the coupling was 0.2 eV narrower than measured on average, and it can be 1 eV narrower in an ionic crystal.", "Coordinates of k are in the reciprocal axes of the conventional cell.", "The remaining notes are on the crystal's structure and ground state.", "The ground state's two gaps alone don't show whether spin–orbit coupling has inverted the bands."], "caution": "Some of these results are doubtful; see the notes after them.", "structure": {"cell": {"a": 6.953, "c": 13.91}, "sites": [["Ba", "4c", 0, 0.5, 0], ["Ba", "4e", 0, 0, 0.2485], ["Bi", "2a", 0, 0, 0], ["Te", "4d", 0, 0.5, 0.25], ["Cl", "2b", 0, 0, 0.5]], "relaxed_in": "r²SCAN+rVV10", "starting_structure": "a calculated one from the Alexandria database"}, "values": {"band_gap_eV": 0.99, "gap_type": "indirect, but nearly direct", "valence_top_at": "zone-boundary point k = (0, 0, 1)", "conduction_bottom_at": "Γ", "least_direct_gap_eV": 1.01, "least_direct_gap_at": "zone-boundary point k = (0, 0, 1)", "band_gap_with_spin_orbit_eV": 0.54, "least_direct_gap_with_spin_orbit_eV": 0.55}, "ground_state": {"method": "r²SCAN+rVV10", "program": "dft", "energy_above_hull_meV_per_atom": 49, "band_gap_eV": 0.68, "band_gap_with_spin_orbit_eV": 0.28, "magnetic_order": "none"}, "notes_on_the_results": {"notes": ["In so narrow a gap the coupling may have inverted the bands, which this calculation doesn't check."]}, "run_times": {"this_property": ["HSE06 single point with band energies, 2 runs (8 atoms, bands at 3 k-points): 24 s (3×3×3 k-mesh) and 36 s (75 k-points) on 16 vCPUs (Intel Xeon).", "HSE06+SOC single point with band energies, 2 runs (8 atoms, 3×3×3 k-mesh): 2.5 min (bands at 1 k-point) and 2.9 min (bands at 3 k-points) on 16 vCPUs (Intel Xeon).", "Together these used 1.7 vCPU-hours."]}}